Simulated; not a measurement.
{"formula": "Ti5FeNi4", "space_group": "P4/mmm", "property": "magnetic ground state among collinear orders", "method": {"name": "r²SCAN", "program": "dft", "known_error": "On metals of V to Ni other than oxides and halides in our tests, it told rightly whether a magnet has a net moment or is an antiferromagnet in 82 of 96, made strong magnets' net moments 14% too large on average, and gave moments to 13 of 22 that have no magnetic order. Its competing phases and elements may have used any of our builds. Put on one zero, their energies agreed within 0.13 meV per atom in nine of ten, but about one magnetic run in fifty ended in another state."}, "notes": ["The moments are spins alone, and a site's is that within a sphere whose radius is about 0.4 of its atom's shortest bond.", "A label such as Ti2 counts that element's sites, in the structure's order.", "r²SCAN puts the magnetic metals Cr, Fe and Co too low in energy beside many of their compounds, so one that has been made can seem unstable, most of all where that element is among its competing phases.", "Plain r²SCAN's moments in the antiferromagnetic metals that we tested were about right where the measured ones are large, but 1 to 2 μB too high where those are about 2 μB or less. Plain r²SCAN also gives moments, small or large, to many metals that have no magnetic order."], "caution": "Some of these results are doubtful; see the notes after them.", "values": {"magnetic_order": "antiferromagnetic", "kind_of_order_is_decided_in_this_method": false, "net_moment_μB_per_formula_unit": 0.0, "site_moments_μB": {"Ti2": [0.57, -0.57], "Ti3": [0.31, -0.31], "Fe": [1.12, -1.12], "Ni1": [0.05, -0.05], "Ni2": [0.07, -0.07]}, "list_of_orders": [{"order": "the ground state's order (spins opposed in none of the Ti2–Ti2 pairs at 2.92 Å, all of the Fe–Ti2 pairs at 5.08 Å and all of the Ti2–Ti2 pairs at 6.32 Å)", "energy_meV_per_magnetic_atom": -9.0}, {"order": "spins opposed in none of the Ti2–Ti2 pairs at 2.92 Å, none of the Fe–Ti2 pairs at 5.08 Å and all of the Ti2–Ti2 pairs at 6.32 Å", "energy_meV_per_magnetic_atom": -7.4}, {"order": "spins opposed in none of the Ti2–Ti2 pairs at 2.92 Å, all of the Fe–Ti2 pairs at 5.08 Å and none of the Ti2–Ti2 pairs at 6.32 Å", "energy_meV_per_magnetic_atom": -5.0}, {"order": "parallel spins", "energy_meV_per_magnetic_atom": 0}]}, "structure": {"cell": {"a": 2.926, "c": 15.609}, "sites": [["Ti", "1a", 0, 0, 0], ["Ti", "2g", 0, 0, 0.2023], ["Ti", "2g", 0, 0, 0.4048], ["Fe", "1d", 0.5, 0.5, 0.5], ["Ni", "2h", 0.5, 0.5, 0.0904], ["Ni", "2h", 0.5, 0.5, 0.3123]], "relaxed_in": "r²SCAN", "starting_structure": "a calculated one from the Alexandria database"}, "ground_state": {"method": "r²SCAN", "program": "dft", "energy_above_hull_meV_per_atom": 49}, "notes_on_the_results": {"notes": ["By their coarse meshes of k-points, the list's energies can be several meV off.", "The magnetic order is undecided, since the lowest states are too close to rank with confidence. One of them has a net moment of 1.7 μB per formula unit, and the values are for another. Spins are parallel out to 4.14 Å, and opposed in all of the Fe–Ti2 pairs at 5.09 Å and in none of the Fe–Fe pairs at 5.85 Å. That leaves out the Ti atoms with smaller moments. The spins form alternating (001) layers, 4.7 to 6.3 Å apart.", "This is the lowest state found from 16 collinear starts. The list's distances and energies, per magnetic atom, are from rougher runs with fewer k-points, on the structure relaxed from parallel spins. With the two compared states relaxed and with the full k-points, this state lies 4.2 meV per magnetic atom below parallel spins. The list leaves out further states, from −4.7 up. The atoms that count as magnetic here are 2/5 of the Ti and all of the Fe."]}}